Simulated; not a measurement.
{"formula": "MnTeF2", "space_group": "R-3m", "property": "Bader charges", "method": {"name": "r²SCAN+U+rVV10 (U = 1.7 eV on Mn), with Bader's analysis of the density", "program": "our DFT code", "known_error": "In our tests on over 100 crystals, our DFT code's and VASP's mean charges of an element differed by 0.01 e in the median, and by about 0.3 e at most, in perchlorates, where our DFT code's match a calculation with all the electrons."}, "notes": ["A Bader charge is not an oxidation state: in a salt it's usually smaller, and in an alloy it also counts how the atoms share the space.", "Our own script averages the atoms' charges, and gives any maximum of the density on a bond between two like atoms of a non-metal or metalloid to those atoms.", "Electrons between the atoms, as in an electride, count as an atom's unless the density has a maximum there.", "The values leave out spin–orbit coupling.", "The remaining notes are on the crystal's structure and ground state.", "r²SCAN+U+rVV10 can choose the wrong magnetic order, or give one to a crystal that really has none."], "caution": "The crystal's structure or ground state is in some doubt; see the notes after the results.", "structure": {"cell": {"a": 3.231, "c": 27.246}, "sites": [["Mn", "3a", 0, 0, 0], ["Te", "3b", 0, 0, 0.5], ["F", "6c", 0, 0, 0.3698]], "relaxed_in": "r²SCAN+U+rVV10 (U = 1.7 eV on Mn)", "starting_structure": "a calculated one from the Alexandria database"}, "values": {"mean_charges_e": {"Mn": 1.64, "Te": 0.02, "F": -0.83}, "mean_basin_volumes_Å3": {"Mn": 10.4, "Te": 39.5, "F": 16.1}}, "ground_state": {"method": "r²SCAN+U+rVV10", "program": "our DFT code", "energy_above_hull_meV_per_atom": 252, "magnetic_order": "ferromagnetic", "kind_of_order_is_decided_in_this_method": false}, "notes_on_the_results": {"notes": ["The remaining notes are on the crystal's structure and ground state.", "The magnetic order is undecided, since the lowest states are too close to rank with confidence.", "The crystal comes out as a metal with its U, which suits insulators: a U favours moments, and an order of charges or orbitals that would open a gap can be missed."]}, "run_times": {"this_property": ["Our DFT code, r²SCAN+U+rVV10 single point with Bader charges (4 atoms, 2,646 k-points, spin-polarised): 28 s on 16 vCPUs (AMD EPYC)."]}}